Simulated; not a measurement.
{"material": "amorphous SiO₂/largely crystalline HfO₂ with an oxide layer of 75% Al and 25% Li", "family": "dipole layers between amorphous silica and largely crystalline hafnia", "design": {"dopant": "Al", "codopant": "Li", "share": 25}, "added_cations_1e14_per_cm2": {"Al": 5.44, "Li": 1.81}, "method": "Learned potentials made this structure. NEP89 quenched the two films, and PET-MAD relaxed them, and then, with every mass set to 25 u, melted the middle of the stack at 5000 K, held it at 3200 K for 4.5 ps, cooled it to 1400 K in 9 ps and then to 100 K, and relaxed it. r²SCAN at 500 eV (PAW, Γ point, dipole correction) then relaxed it for up to 12 steps, towards 0.12 eV/Å. Atoms tagged 0 stayed where the potentials put them, and those tagged 2 moved as one body. The undoped stacks' and crystalline oxides' values were calculated beforehand in the DFT code, with the same PAW files. A threshold shift is the vacuum step of a blank, which is the same stack with a layer of HfO₂, less this stack's.", "check_against_measurements": "This method missed its check: for six elements, differences between mean shifts were 0.32 V off, where 0.25 was allowed and predicting no change gives 0.44. That supports a large change's direction, and not its size. The other quantities are unchecked. Measured with Al alone, in other stacks: +40 mV for each 10¹⁴/cm² (Suarez-Segovia et al., IEEE Electron Device Letters), and +0.12 V for 0.56 nm of its oxide (Zheng et al., IEEE Transactions on Electron Devices, 2022). No measured shift was compared for Li.", "limits": "There is no silicon channel, gate metal or fixed charge, and the layer was put at the interface by hand. The potentials have no explicit long-range electrostatics. PET-MAD's energies favour large dipoles more than r²SCAN's do, so it probably exaggerates differences between layers. The slab's free faces can set its gap. The melt's height is fixed by an assumed volume for each oxide, which the added thickness mostly repeats.", "note": "This is one small glass. Its step scatters from glass to glass by 0.6 to 1.2 V, depending on the layer, so only the mean of many is a prediction. A state's shares are as the DFT code divides it among the atoms, and another division would give other shares.", "zero_of_the_shifts": "The blank only adds HfO₂ to HfO₂, which should shift nothing, yet its vacuum step lies 0.26 ± 0.05 V from that of the stack with no layer, for an unknown cause. So the zero of these shifts is unsure by about that much, and those from the blank were mostly more negative than the measured ones.", "threshold_shift_of_all_cells_V": {"mean": -0.305, "standard_error": 0.081, "cells": 128, "mean_from_the_stack_with_no_layer": -0.041}, "r2SCAN": {"vacuum_step_hafnia_less_silica_eV": 0.284, "slab_gap_eV": 3.947, "highest_filled_state_shares": {"O": 0.95, "Si": 0.0, "Hf": 0.05, "Al": 0.0, "Li": 0.0}, "lowest_empty_state_shares": {"O": 0.69, "Si": 0.27, "Hf": 0.0, "Al": 0.01, "Li": 0.02}, "threshold_shift_V": -1.455, "largest_force_left_eV_per_angstrom": 0.101, "dopants": {"Al": {"effective_coordination_number": 4.4, "oxygen_bond_angstrom": 1.795, "share_of_its_oxygens_on_Si": 0.5, "share_of_its_oxygens_on_Hf": 0.55}, "Li": {"effective_coordination_number": 3.27, "oxygen_bond_angstrom": 2.072, "share_of_its_oxygens_on_Si": 0.57, "share_of_its_oxygens_on_Hf": 0.43}}, "Si_O_Si_bridges": 41, "oxygens_on_one_Si": 13, "O_O_bonds": 0}, "structure_from_the_learned_potentials": {"cell_angstrom": [10.5, 10.5, 28.0], "elements": "O O O O O Si Si O O O O O O O Si O O Si O O O Si Si Si Si O O Si O O O Si O Si O O O O O O O Si O O O Si O Si O O Si Si O O Si O Si O O Si Si O O O Si O Si O O Si O Si Hf Hf Hf Hf Hf O O O O Hf O O Hf O Hf Hf Hf O O O O Hf O Hf O O O O O O O O O O O O O O O Hf Hf O Hf O Hf O O O Hf O Hf O O O O Hf O Hf O Hf Hf Hf O O O O O O O O O Hf O O O Al O O Al Al O O O Al O Al Al Li O Li", "tags": "111011110011111000011110100010110000011011011000010000010010110001100001212121212122212122111222111222212211211212212212111122111111212212212211111111111111111111", "positions_angstrom": [[2.579, 9.978, 14.91], [2.208, 7.805, 10.491], [2.176, 4.373, 9.889], [6.349, 4.383, 5.657], [6.704, 9.062, 9.082], [1.151, 10.067, 14.048], [0.93, 7.02, 14.138], [1.421, 10.296, 12.431], [3.03, 7.819, 6.009], [0.044, 4.913, 8.388], [1.27, 6.286, 15.541], [8.257, 2.405, 12.076], [8.064, 0.721, 9.841], [4.257, 6.233, 10.868], [1.476, 0.442, 10.958], [4.617, 9.996, 6.178], [5.6, 1.878, 5.663], [1.66, 4.864, 8.444], [2.139, 3.711, 7.412], [2.283, 6.999, 13.238], [6.628, 7.314, 11.378], [5.532, 3.495, 11.715], [2.436, 8.864, 9.354], [7.954, 4.515, 5.921], [5.83, 6.215, 10.604], [3.749, 8.804, 8.358], [10.024, 2.492, 7.343], [2.183, 3.877, 5.791], [6.18, 2.469, 10.276], [4.959, 3.397, 7.737], [0.233, 0.198, 9.939], [8.543, 6.4, 13.917], [3.728, 3.622, 5.361], [8.817, 10.15, 6.058], [9.662, 0.844, 5.326], [1.021, 2.878, 5.195], [1.15, 9.013, 8.356], [3.925, 3.469, 11.644], [6.314, 6.385, 9.042], [2.187, 6.271, 7.849], [10.112, 6.303, 13.523], [2.83, 3.046, 10.54], [5.723, 0.973, 8.136], [9.113, 8.81, 9.849], [2.759, 10.278, 10.14], [6.803, 7.678, 8.208], [1.872, 5.429, 5.382], [10.202, 9.527, 8.84], [5.679, 7.827, 7.039], [1.704, 2.052, 11.098], [5.149, 3.364, 6.109], [10.038, 2.383, 5.715], [9.385, 9.998, 7.559], [8.171, 4.303, 7.537], [5.798, 0.552, 6.554], [3.723, 2.156, 9.502], [9.48, 3.697, 8.285], [8.848, 3.365, 5.175], [6.959, 9.826, 11.619], [4.233, 8.568, 6.844], [7.747, 9.657, 10.245], [8.921, 3.167, 9.69], [7.244, 10.468, 6.174], [8.555, 5.945, 5.405], [9.135, 7.288, 6.124], [0.494, 8.597, 14.274], [5.185, 2.309, 8.891], [8.223, 7.359, 7.483], [0.26, 7.228, 6.302], [1.817, 6.752, 6.337], [8.934, 8.699, 5.323], [8.0, 2.16, 10.547], [0.989, 1.347, 22.389], [5.122, 4.832, 18.627], [3.584, 3.097, 21.304], [0.282, 8.266, 18.687], [8.832, 6.597, 21.28], [3.867, 3.082, 19.243], [2.467, 4.845, 21.008], [6.344, 6.588, 18.801], [7.712, 4.848, 20.996], [2.574, 6.433, 17.028], [4.955, 3.101, 22.777], [7.397, 10.091, 22.814], [6.249, 1.345, 22.4], [9.148, 10.28, 19.201], [3.585, 6.598, 21.301], [7.783, 3.116, 17.344], [8.83, 10.096, 21.28], [2.141, 3.094, 22.825], [7.86, 5.006, 13.586], [1.102, 6.308, 18.508], [4.349, 9.118, 16.786], [6.249, 4.846, 22.397], [10.199, 3.096, 22.756], [0.993, 4.844, 22.39], [8.303, 10.047, 15.522], [7.9, 7.85, 13.443], [1.143, 10.14, 18.832], [4.994, 1.353, 20.818], [4.994, 8.347, 20.817], [7.398, 6.597, 22.811], [2.14, 6.597, 22.817], [3.839, 10.071, 19.131], [7.713, 8.346, 20.993], [10.241, 1.35, 20.799], [6.373, 3.178, 18.868], [9.071, 3.019, 19.097], [10.242, 8.351, 20.801], [5.977, 3.037, 13.149], [6.826, 1.3, 17.28], [6.251, 8.344, 22.395], [7.928, 6.55, 17.514], [7.397, 3.098, 22.813], [0.993, 8.348, 22.388], [3.853, 6.668, 18.852], [3.582, 10.1, 21.3], [4.953, 10.1, 22.772], [6.392, 9.99, 18.965], [2.138, 10.097, 22.821], [2.704, 10.273, 17.385], [9.112, 6.498, 19.207], [5.35, 1.345, 18.725], [4.067, 6.75, 15.624], [10.2, 6.598, 22.755], [4.953, 6.598, 22.777], [1.205, 3.312, 18.682], [5.23, 8.382, 18.52], [5.978, 9.002, 14.399], [4.08, 8.526, 14.759], [9.087, 4.787, 17.198], [10.346, 4.771, 18.761], [8.83, 3.098, 21.281], [0.116, 1.408, 18.659], [2.466, 1.349, 21.006], [10.242, 4.845, 20.803], [9.341, 1.355, 17.087], [2.468, 8.35, 21.007], [4.992, 4.851, 20.818], [1.866, 8.362, 17.293], [10.197, 10.102, 22.754], [7.713, 1.346, 21.002], [9.284, 8.321, 17.464], [7.955, 10.077, 17.616], [8.238, 6.828, 15.495], [3.496, 4.482, 17.184], [1.615, 1.505, 17.206], [7.703, 3.271, 13.544], [4.43, 8.369, 12.65], [4.013, 1.519, 17.277], [2.785, 2.848, 17.788], [7.509, 8.522, 15.165], [6.831, 8.346, 16.979], [6.476, 4.794, 16.952], [8.23, 2.54, 15.056], [9.192, 1.06, 15.317], [0.186, 0.739, 14.532], [3.26, 7.306, 11.81], [6.333, 8.492, 12.624], [5.004, 5.079, 15.66], [6.31, 4.739, 11.103], [4.967, 9.914, 9.488]]}, "structure_after_r2SCAN": {"cell_angstrom": [10.5, 10.5, 28.0], "elements": "O O O O O Si Si O O O O O O O Si O O Si O O O Si Si Si Si O O Si O O O Si O Si O O O O O O O Si O O O Si O Si O O Si Si O O Si O Si O O Si Si O O O Si O Si O O Si O Si Hf Hf Hf Hf Hf O O O O Hf O O Hf O Hf Hf Hf O O O O Hf O Hf O O O O O O O O O O O O O O O Hf Hf O Hf O Hf O O O Hf O Hf O O O O Hf O Hf O Hf Hf Hf O O O O O O O O O Hf O O O Al O O Al Al O O O Al O Al Al Li O Li", "tags": "111011110011111000011110100010110000011011011000010000010010110001100001212121212122212122111222111222212211211212212212111122111111212212212211111111111111111111", "positions_angstrom": [[2.762, 10.0, 14.752], [2.245, 7.797, 10.459], [2.189, 4.365, 9.886], [6.349, 4.383, 5.657], [6.712, 9.064, 9.055], [1.305, 10.064, 13.971], [1.11, 7.074, 14.111], [1.501, 10.177, 12.331], [3.03, 7.819, 6.009], [0.044, 4.913, 8.388], [1.448, 6.248, 15.446], [8.281, 2.318, 12.024], [8.089, 0.72, 9.738], [4.298, 6.228, 10.856], [1.501, 0.435, 10.924], [4.617, 9.996, 6.178], [5.6, 1.878, 5.663], [1.66, 4.864, 8.444], [2.139, 3.711, 7.412], [2.51, 7.204, 13.265], [6.728, 7.262, 11.284], [5.571, 3.5, 11.698], [2.439, 8.871, 9.334], [7.954, 4.515, 5.921], [5.862, 6.19, 10.546], [3.749, 8.804, 8.358], [10.024, 2.492, 7.343], [2.183, 3.877, 5.791], [6.188, 2.418, 10.272], [4.959, 3.397, 7.737], [0.24, 0.212, 9.916], [8.802, 6.444, 13.649], [3.728, 3.622, 5.361], [8.817, 10.15, 6.058], [9.662, 0.844, 5.326], [1.021, 2.878, 5.195], [1.15, 9.013, 8.356], [3.966, 3.439, 11.643], [6.295, 6.364, 8.981], [2.187, 6.271, 7.849], [10.393, 6.353, 13.315], [2.844, 3.041, 10.549], [5.723, 0.973, 8.136], [9.13, 8.795, 9.834], [2.778, 10.294, 10.082], [6.803, 7.678, 8.208], [1.872, 5.429, 5.382], [10.202, 9.527, 8.84], [5.679, 7.827, 7.039], [1.726, 2.04, 11.111], [5.149, 3.364, 6.109], [10.038, 2.383, 5.715], [9.385, 9.998, 7.559], [8.171, 4.303, 7.537], [5.798, 0.552, 6.554], [3.719, 2.156, 9.493], [9.48, 3.697, 8.285], [8.848, 3.365, 5.175], [6.994, 9.855, 11.54], [4.233, 8.568, 6.844], [7.778, 9.669, 10.18], [8.921, 3.163, 9.68], [7.244, 10.468, 6.174], [8.555, 5.945, 5.405], [9.135, 7.288, 6.124], [0.619, 8.626, 14.311], [5.179, 2.296, 8.889], [8.223, 7.359, 7.483], [0.26, 7.228, 6.302], [1.817, 6.752, 6.337], [8.934, 8.699, 5.323], [8.004, 2.126, 10.498], [1.34, 1.347, 22.131], [5.442, 4.823, 18.379], [3.934, 3.097, 21.046], [0.563, 8.296, 18.431], [9.182, 6.597, 21.022], [4.184, 3.069, 18.976], [2.818, 4.846, 20.75], [6.658, 6.58, 18.547], [8.063, 4.848, 20.738], [2.86, 6.418, 16.872], [5.305, 3.101, 22.519], [7.747, 10.091, 22.556], [6.599, 1.346, 22.142], [9.499, 10.239, 18.931], [3.935, 6.599, 21.043], [8.068, 3.135, 17.127], [9.18, 10.097, 21.022], [2.491, 3.095, 22.567], [8.137, 5.047, 13.271], [1.408, 6.33, 18.338], [4.623, 9.094, 16.541], [6.6, 4.847, 22.139], [10.549, 3.097, 22.498], [1.344, 4.844, 22.132], [8.484, 10.093, 15.247], [8.181, 7.903, 13.18], [1.468, 10.157, 18.58], [5.344, 1.353, 20.56], [5.345, 8.347, 20.559], [7.748, 6.597, 22.553], [2.49, 6.597, 22.559], [4.176, 10.079, 18.871], [8.064, 8.346, 20.735], [10.591, 1.35, 20.541], [6.689, 3.188, 18.65], [9.404, 3.024, 18.846], [10.592, 8.351, 20.543], [6.082, 3.174, 13.145], [7.124, 1.31, 17.053], [6.601, 8.344, 22.137], [8.236, 6.561, 17.265], [7.748, 3.098, 22.555], [1.343, 8.348, 22.13], [4.167, 6.668, 18.612], [3.933, 10.1, 21.042], [5.304, 10.1, 22.514], [6.716, 9.987, 18.724], [2.489, 10.098, 22.563], [2.997, 10.284, 17.151], [9.428, 6.53, 18.94], [5.652, 1.345, 18.472], [4.29, 6.706, 15.408], [10.55, 6.598, 22.497], [5.304, 6.599, 22.519], [1.521, 3.349, 18.395], [5.547, 8.386, 18.281], [6.169, 8.824, 14.241], [4.236, 8.484, 14.586], [9.366, 4.803, 16.956], [10.65, 4.785, 18.51], [9.181, 3.098, 21.023], [0.427, 1.422, 18.4], [2.816, 1.349, 20.748], [10.592, 4.845, 20.545], [9.624, 1.339, 16.848], [2.819, 8.351, 20.749], [5.342, 4.852, 20.56], [2.167, 8.354, 17.059], [10.548, 10.103, 22.496], [8.063, 1.346, 20.744], [9.59, 8.326, 17.159], [8.252, 10.08, 17.382], [8.474, 6.818, 15.226], [3.797, 4.476, 16.933], [1.91, 1.518, 16.953], [7.847, 3.343, 13.424], [4.578, 8.479, 12.434], [4.316, 1.515, 17.016], [3.092, 2.85, 17.526], [7.763, 8.517, 14.949], [7.128, 8.354, 16.751], [6.735, 4.768, 16.694], [8.442, 2.608, 14.894], [9.375, 1.103, 15.097], [0.381, 0.806, 14.338], [3.363, 7.389, 11.748], [6.475, 8.463, 12.504], [5.153, 4.98, 15.478], [6.323, 4.697, 10.976], [4.942, 9.834, 9.756]]}, "run_times": ["melt and quench of 2 cells with the learned potential PET-MAD, 64 runs (162 atoms): 2,732 to 5,122 s each on 4 vCPUs (AMD EPYC, Intel Xeon).", "r²SCAN relaxation, 128 runs (162 atoms): 128 to 1,038 s each on 16 vCPUs (AMD EPYC, Intel Xeon).", "HSE06 single point, 4 runs (162 atoms): 562 to 957 s each on 16 vCPUs (AMD EPYC, Intel Xeon)."]}